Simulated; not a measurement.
{"material": "amorphous SiO₂/largely crystalline HfO₂ with an oxide layer of 50% Ca and 50% Ga", "family": "dipole layers between amorphous silica and largely crystalline hafnia", "design": {"dopant": "Ca", "codopant": "Ga", "share": 50}, "added_cations_1e14_per_cm2": {"Ca": 3.63, "Ga": 3.63}, "method": "Learned potentials made this structure. NEP89 quenched the two films, and PET-MAD relaxed them, and then, with every mass set to 25 u, melted the middle of the stack at 5000 K, held it at 3200 K for 4.5 ps, cooled it to 1400 K in 9 ps and then to 100 K, and relaxed it. r²SCAN at 500 eV (PAW, Γ point, dipole correction) then relaxed it for up to 12 steps, towards 0.12 eV/Å. Atoms tagged 0 stayed where the potentials put them, and those tagged 2 moved as one body. The undoped stacks' and crystalline oxides' values were calculated beforehand in the DFT code, with the same PAW files. A threshold shift is the vacuum step of a blank, which is the same stack with a layer of HfO₂, less this stack's.", "check_against_measurements": "This method missed its check: for six elements, differences between mean shifts were 0.32 V off, where 0.25 was allowed and predicting no change gives 0.44. That supports a large change's direction, and not its size. The other quantities are unchecked. No measured shift was compared for Ca. No measured shift was compared for Ga.", "limits": "There is no silicon channel, gate metal or fixed charge, and the layer was put at the interface by hand. The potentials have no explicit long-range electrostatics. PET-MAD's energies favour large dipoles more than r²SCAN's do, so it probably exaggerates differences between layers. The slab's free faces can set its gap. The melt's height is fixed by an assumed volume for each oxide, which the added thickness mostly repeats.", "note": "This is one small glass. Its step scatters from glass to glass by 0.6 to 1.2 V, depending on the layer, so only the mean of many is a prediction. A state's shares are as the DFT code divides it among the atoms, and another division would give other shares.", "zero_of_the_shifts": "The blank only adds HfO₂ to HfO₂, which should shift nothing, yet its vacuum step lies 0.26 ± 0.05 V from that of the stack with no layer, for an unknown cause. So the zero of these shifts is unsure by about that much, and those from the blank were mostly more negative than the measured ones.", "threshold_shift_of_all_cells_V": {"mean": -0.454, "standard_error": 0.081, "cells": 127, "mean_from_the_stack_with_no_layer": -0.193}, "r2SCAN": {"vacuum_step_hafnia_less_silica_eV": 0.46, "slab_gap_eV": 3.733, "highest_filled_state_shares": {"O": 0.95, "Si": 0.0, "Hf": 0.04, "Ga": 0.01, "Ca": 0.0}, "lowest_empty_state_shares": {"O": 0.67, "Si": 0.24, "Hf": 0.01, "Ga": 0.03, "Ca": 0.05}, "threshold_shift_V": -2.087, "largest_force_left_eV_per_angstrom": 0.119, "dopants": {"Ca": {"effective_coordination_number": 4.81, "oxygen_bond_angstrom": 2.366, "share_of_its_oxygens_on_Si": 0.55, "share_of_its_oxygens_on_Hf": 0.55}, "Ga": {"effective_coordination_number": 4.35, "oxygen_bond_angstrom": 1.9, "share_of_its_oxygens_on_Si": 0.31, "share_of_its_oxygens_on_Hf": 0.62}}, "Si_O_Si_bridges": 43, "oxygens_on_one_Si": 10, "O_O_bonds": 0}, "structure_from_the_learned_potentials": {"cell_angstrom": [10.5, 10.5, 29.0], "elements": "O O O Si O Si Si Si O O O O O O Si O Si Si O O O O O O Si O Si O O Si Si Si O Si O O O Si Si O O O O O O O O Si O O O Si O Si O O O O O O Si O Si O Si O Si O Si O Si O O O O O O O Hf O O O O O O Hf Hf Hf O Hf O Hf O O Hf O O O O O O O O O O Hf O O Hf O O O O Hf O Hf Hf O O O O Hf O Hf O O Hf O O O Hf Hf O O Hf Hf Hf Hf O Hf Hf O O Hf O O Ga O O Ga O Ga O Ca O Ca Ca O Ca O O Ga", "tags": "101000111111111001111000110001010101111100111011101011100000001001110000112112112122122211111222121211211222112211112222212112211111212222212221111111111111111111", "positions_angstrom": [[0.266, 9.007, 13.101], [4.009, 0.845, 6.087], [0.066, 1.223, 12.753], [4.506, 9.771, 6.202], [3.148, 3.468, 6.555], [2.521, 4.906, 7.151], [3.617, 4.962, 10.102], [9.161, 2.959, 9.623], [6.254, 6.997, 11.793], [9.012, 8.6, 10.283], [8.539, 6.233, 13.122], [7.815, 8.792, 12.55], [2.422, 4.524, 11.126], [1.932, 0.105, 14.356], [7.199, 1.752, 11.229], [4.399, 2.02, 8.447], [7.486, 9.611, 6.394], [4.769, 2.322, 9.984], [6.382, 1.898, 12.632], [4.013, 1.888, 11.386], [9.289, 3.672, 13.025], [7.993, 0.663, 6.252], [10.472, 0.589, 6.637], [8.596, 8.468, 5.98], [7.886, 9.46, 11.064], [4.027, 6.298, 10.837], [9.773, 7.464, 6.535], [3.448, 8.718, 5.491], [9.188, 4.302, 8.665], [4.752, 1.515, 12.821], [3.411, 1.947, 7.15], [7.262, 7.338, 13.038], [0.634, 7.739, 5.646], [0.017, 2.792, 12.37], [2.069, 1.305, 7.808], [4.353, 2.094, 14.239], [3.207, 8.254, 13.102], [1.041, 10.429, 13.011], [2.095, 4.872, 12.718], [7.948, 3.085, 10.691], [2.666, 6.396, 6.443], [0.243, 10.16, 9.033], [0.915, 7.74, 10.349], [4.864, 3.924, 10.148], [1.348, 3.432, 13.088], [9.349, 5.873, 6.462], [6.47, 9.439, 10.266], [3.483, 9.445, 12.049], [2.149, 10.324, 11.778], [8.902, 1.745, 8.531], [6.146, 1.505, 10.047], [9.834, 4.478, 7.176], [4.19, 8.786, 10.765], [8.806, 4.83, 14.115], [10.42, 2.956, 10.708], [1.863, 9.152, 7.331], [10.144, 7.732, 8.112], [6.03, 9.548, 5.621], [9.42, 3.087, 6.371], [0.948, 4.583, 7.325], [9.185, 1.55, 6.931], [3.348, 5.159, 8.508], [5.125, 7.423, 10.693], [7.209, 9.273, 7.957], [2.166, 7.961, 6.217], [7.324, 4.622, 14.717], [10.462, 8.611, 9.454], [2.91, 4.269, 19.451], [1.078, 0.036, 7.693], [4.611, 9.432, 7.8], [5.838, 8.989, 8.755], [5.655, 7.423, 9.143], [3.375, 10.289, 16.564], [0.362, 8.016, 19.878], [1.542, 4.334, 23.456], [2.72, 4.709, 16.64], [0.169, 6.0, 18.028], [3.981, 0.825, 23.506], [1.625, 9.677, 19.453], [8.188, 7.743, 19.487], [1.578, 2.587, 21.5], [8.183, 4.337, 19.098], [1.541, 0.834, 23.453], [6.794, 7.828, 23.457], [0.3, 0.817, 19.584], [5.419, 4.328, 21.983], [0.171, 4.33, 21.981], [8.087, 6.077, 23.081], [0.427, 0.77, 16.377], [6.974, 2.598, 19.276], [3.5, 9.342, 19.037], [9.503, 4.451, 17.44], [2.862, 6.826, 18.754], [3.984, 4.327, 23.507], [5.419, 0.826, 21.984], [9.232, 0.83, 23.509], [0.898, 9.005, 17.64], [1.58, 9.578, 21.499], [8.744, 9.621, 17.81], [9.235, 4.329, 23.507], [8.13, 0.956, 19.418], [6.539, 7.436, 14.459], [9.55, 2.582, 21.691], [5.572, 2.375, 17.802], [3.135, 5.281, 13.859], [8.085, 9.577, 23.082], [9.555, 9.582, 21.693], [4.302, 2.577, 21.693], [7.132, 9.629, 19.29], [0.424, 4.311, 19.959], [6.829, 6.079, 21.498], [9.553, 6.079, 21.688], [5.689, 7.802, 19.848], [4.242, 4.104, 17.914], [5.773, 9.559, 17.785], [9.594, 1.076, 17.823], [8.084, 2.579, 23.084], [4.304, 9.576, 21.691], [6.83, 9.573, 21.5], [6.794, 4.331, 23.454], [1.543, 7.828, 23.45], [4.241, 0.666, 18.283], [1.58, 6.076, 21.495], [9.757, 7.82, 18.193], [8.254, 2.525, 17.211], [4.304, 6.076, 21.691], [0.168, 0.832, 21.983], [1.827, 7.651, 15.335], [2.781, 0.983, 19.674], [5.686, 4.246, 19.808], [4.429, 7.795, 18.226], [1.671, 2.681, 19.321], [9.235, 7.827, 23.503], [5.655, 0.778, 19.847], [0.171, 7.828, 21.978], [5.422, 7.826, 21.984], [2.835, 6.076, 23.079], [2.834, 2.578, 23.082], [3.984, 7.826, 23.507], [7.034, 6.017, 19.395], [2.835, 9.575, 23.081], [6.827, 2.577, 21.501], [6.791, 0.827, 23.454], [6.349, 6.042, 16.021], [4.478, 7.193, 16.124], [8.252, 0.528, 11.284], [1.47, 7.69, 13.538], [3.087, 2.369, 17.66], [5.581, 6.016, 18.01], [2.938, 6.135, 15.575], [0.964, 6.072, 12.747], [1.598, 9.854, 16.105], [4.631, 10.354, 12.85], [2.25, 2.424, 15.52], [5.271, 4.425, 16.121], [9.945, 6.387, 11.161], [6.363, 2.678, 15.518], [8.05, 6.24, 17.239], [4.452, 9.123, 14.936], [0.277, 2.928, 17.808], [9.787, 4.802, 15.395], [1.609, 5.731, 19.488]]}, "structure_after_r2SCAN": {"cell_angstrom": [10.5, 10.5, 29.0], "elements": "O O O Si O Si Si Si O O O O O O Si O Si Si O O O O O O Si O Si O O Si Si Si O Si O O O Si Si O O O O O O O O Si O O O Si O Si O O O O O O Si O Si O Si O Si O Si O Si O O O O O O O Hf O O O O O O Hf Hf Hf O Hf O Hf O O Hf O O O O O O O O O O Hf O O Hf O O O O Hf O Hf Hf O O O O Hf O Hf O O Hf O O O Hf Hf O O Hf Hf Hf Hf O Hf Hf O O Hf O O Ga O O Ga O Ga O Ca O Ca Ca O Ca O O Ga", "tags": "101000111111111001111000110001010101111100111011101011100000001001110000112112112122122211111222121211211222112211112222212112211111212222212221111111111111111111", "positions_angstrom": [[0.091, 9.041, 12.789], [4.009, 0.845, 6.087], [-0.071, 1.226, 12.598], [4.506, 9.771, 6.202], [3.148, 3.468, 6.555], [2.521, 4.906, 7.151], [3.59, 4.913, 10.088], [9.112, 2.956, 9.602], [6.168, 6.988, 11.71], [8.922, 8.61, 10.211], [8.405, 6.208, 13.024], [7.724, 8.782, 12.509], [2.349, 4.403, 10.988], [1.766, 0.075, 14.142], [7.155, 1.734, 11.205], [4.399, 2.02, 8.447], [7.486, 9.611, 6.394], [4.755, 2.321, 9.972], [6.29, 1.817, 12.582], [3.945, 1.857, 11.308], [9.121, 3.638, 12.874], [7.993, 0.663, 6.252], [10.472, 0.589, 6.637], [8.596, 8.468, 5.98], [7.825, 9.464, 11.043], [3.929, 6.268, 10.813], [9.773, 7.464, 6.535], [3.448, 8.718, 5.491], [9.188, 4.302, 8.665], [4.648, 1.397, 12.728], [3.411, 1.947, 7.15], [7.151, 7.33, 12.972], [0.634, 7.739, 5.646], [-0.117, 2.791, 12.277], [2.069, 1.305, 7.808], [4.215, 1.873, 14.154], [2.995, 8.226, 12.9], [0.914, 10.431, 12.788], [1.93, 4.822, 12.53], [7.885, 3.08, 10.646], [2.666, 6.396, 6.443], [0.243, 10.16, 9.033], [0.803, 7.69, 10.37], [4.869, 3.921, 10.149], [1.205, 3.409, 13.003], [9.349, 5.873, 6.462], [6.406, 9.479, 10.25], [3.337, 9.415, 11.876], [2.045, 10.343, 11.564], [8.902, 1.745, 8.531], [6.129, 1.503, 10.001], [9.834, 4.478, 7.176], [4.078, 8.754, 10.603], [8.551, 4.75, 13.981], [10.38, 2.989, 10.63], [1.863, 9.152, 7.331], [10.144, 7.732, 8.112], [6.03, 9.548, 5.621], [9.42, 3.087, 6.371], [0.948, 4.583, 7.325], [9.185, 1.55, 6.931], [3.348, 5.159, 8.508], [5.017, 7.398, 10.643], [7.209, 9.273, 7.957], [2.166, 7.961, 6.217], [7.007, 4.562, 14.391], [10.411, 8.619, 9.469], [2.368, 4.09, 18.987], [1.078, 0.036, 7.693], [4.611, 9.432, 7.8], [5.838, 8.989, 8.755], [5.655, 7.423, 9.143], [2.868, 9.783, 16.369], [-0.162, 7.775, 19.458], [0.989, 4.086, 22.998], [2.298, 4.558, 16.245], [-0.269, 5.837, 17.644], [3.428, 0.577, 23.048], [1.175, 9.382, 19.016], [7.682, 7.543, 19.134], [1.024, 2.339, 21.042], [7.658, 4.114, 18.811], [0.988, 0.586, 22.995], [6.24, 7.58, 22.999], [-0.183, 0.545, 19.128], [4.865, 4.08, 21.525], [-0.383, 4.083, 21.523], [7.534, 5.829, 22.623], [-0.153, 0.403, 15.852], [6.507, 2.33, 18.864], [3.102, 9.136, 18.815], [9.159, 4.146, 17.39], [2.28, 6.744, 18.3], [3.43, 4.079, 23.049], [4.865, 0.578, 21.526], [8.678, 0.582, 23.051], [0.322, 8.796, 17.251], [1.026, 9.331, 21.041], [8.171, 9.36, 17.351], [8.681, 4.081, 23.048], [7.645, 0.665, 19.025], [6.354, 7.43, 14.344], [8.997, 2.334, 21.233], [5.134, 2.102, 17.369], [2.973, 5.356, 13.586], [7.532, 9.329, 22.624], [9.002, 9.334, 21.235], [3.749, 2.329, 21.235], [6.617, 9.382, 18.871], [-0.191, 4.033, 19.381], [6.275, 5.832, 21.04], [9.0, 5.831, 21.229], [5.183, 7.593, 19.396], [3.822, 3.865, 17.486], [5.293, 9.35, 17.294], [9.136, 0.717, 17.414], [7.531, 2.331, 22.626], [3.75, 9.328, 21.233], [6.276, 9.325, 21.042], [6.24, 4.083, 22.996], [0.99, 7.58, 22.992], [3.76, 0.433, 17.885], [1.026, 5.828, 21.036], [9.212, 7.584, 17.79], [7.856, 2.294, 16.968], [3.75, 5.829, 21.232], [-0.386, 0.584, 21.525], [1.33, 7.551, 14.967], [2.276, 0.742, 19.244], [5.137, 3.98, 19.324], [3.894, 7.651, 17.793], [1.223, 2.426, 18.888], [8.682, 7.579, 23.045], [5.162, 0.532, 19.408], [-0.383, 7.58, 21.52], [4.868, 7.578, 21.526], [2.281, 5.828, 22.621], [2.28, 2.33, 22.624], [3.43, 7.578, 23.049], [6.508, 5.828, 18.977], [2.282, 9.327, 22.623], [6.274, 2.329, 21.043], [6.237, 0.58, 22.996], [5.922, 5.882, 15.707], [4.066, 7.057, 15.707], [8.218, 0.525, 11.244], [1.234, 7.641, 13.124], [2.642, 2.137, 17.258], [5.024, 5.845, 17.622], [2.501, 6.063, 15.287], [0.742, 5.956, 12.461], [1.127, 9.514, 15.679], [4.542, 10.246, 12.663], [1.447, 2.312, 15.366], [4.92, 4.219, 15.78], [9.698, 6.263, 10.937], [6.134, 2.53, 15.248], [7.562, 6.044, 16.975], [4.344, 9.098, 14.809], [-0.061, 2.586, 17.28], [9.45, 4.588, 15.289], [1.118, 5.544, 19.032]]}, "run_times": ["melt and quench of 2 cells with the learned potential PET-MAD, 64 runs (162 atoms): 1,924 to 5,153 s each on 4 vCPUs (AMD EPYC, Intel Xeon).", "r²SCAN relaxation, 127 runs (162 atoms): 104 to 951 s each on 16 vCPUs (AMD EPYC, Intel Xeon).", "HSE06 single point, 4 runs (162 atoms): 453 to 1,264 s each on 16 vCPUs (AMD EPYC, Intel Xeon)."]}